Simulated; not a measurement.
{"formula": "C16H15N3O4", "space_group": "P-1", "property": "effective masses", "method": {"name": "r²SCAN+rVV10 without spin–orbit coupling or phonons, as the bare bands' conductivity masses, averaged over each edge's carriers at 300 K", "program": "The DFT code and BoltzTraP2 26.3.1"}, "notes": ["A carrier's mass is the harmonic mean over directions.", "The distance to the next band is the least at one k-point, among the states within 0.1 eV of the edge.", "A density-of-states mass gives the effective density of states at 300 K, and can lie under the conductivity mass where a band isn't parabolic.", "Coordinates of k are in the reciprocal axes of the conventional cell.", "The remaining notes are on the crystal's structure and ground state.", "In a crystal of molecules, the gap in r²SCAN+rVV10 was typically 35 to 45% narrower than by G₀W₀ in our tests."], "structure": {"cell": {"a": 5.629, "b": 9.854, "c": 12.57, "alpha": 79.07, "beta": 81.37, "gamma": 84.55}, "sites": [["C", "2i", 0.0379, 0.1188, 0.2143], ["C", "2i", 0.0551, 0.7869, 0.1084], ["C", "2i", 0.0752, 0.245, 0.1451], ["C", "2i", 0.0747, 0.6682, 0.1874], ["C", "2i", 0.0886, 0.2121, 0.489], ["C", "2i", 0.0987, 0.6449, 0.8567], ["C", "2i", 0.1151, 0.3651, 0.7302], ["C", "2i", 0.1403, 0.6949, 0.496], ["C", "2i", 0.1578, 0.1289, 0.8881], ["C", "2i", 0.1757, 0.8962, 0.7167], ["C", "2i", 0.2799, 0.2794, 0.4032], ["C", "2i", 0.3132, 0.66, 0.7868], ["C", "2i", 0.3279, 0.28, 0.7273], ["C", "2i", 0.3311, 0.7669, 0.412], ["C", "2i", 0.3525, 0.7863, 0.716], ["C", "2i", 0.3501, 0.1622, 0.8071], ["H", "2i", 0.0506, 0.1132, 0.4706], ["H", "2i", 0.0686, 0.5484, 0.9124], ["H", "2i", 0.0982, 0.457, 0.6683], ["H", "2i", 0.1041, 0.5981, 0.4735], ["H", "2i", 0.1678, 0.189, 0.5656], ["H", "2i", 0.1749, 0.0344, 0.2141], ["H", "2i", 0.2051, 0.8115, 0.0447], ["H", "2i", 0.1787, 0.0368, 0.9495], ["H", "2i", 0.2164, 0.6675, 0.5732], ["H", "2i", 0.2104, 0.9937, 0.6628], ["H", "2i", 0.239, 0.6012, 0.1843], ["H", "2i", 0.4089, 0.0848, 0.3828], ["H", "2i", 0.4499, 0.5754, 0.7888], ["H", "2i", 0.4438, 0.5792, 0.3723], ["H", "2i", 0.4842, 0.9027, 0.1935], ["O", "2i", 0.297, 0.4055, 0.3817], ["O", "2i", 0.336, 0.3709, 0.0114], ["O", "2i", 0.3524, 0.8927, 0.3998], ["O", "2i", 0.4486, 0.1587, 0.0767], ["N", "2i", 0.3014, 0.2597, 0.0727], ["N", "2i", 0.4368, 0.1871, 0.3563], ["N", "2i", 0.4793, 0.6809, 0.356]], "relaxed_in": "r²SCAN+rVV10", "starting_structure": "a measured one from the Crystallography Open Database"}, "values": {"electron_mass_mₑ": 12, "electron_masses_by_direction_mₑ": {"at 19° from [1−10]": 7.4, "at 13° from [110]": 12, "at 7° from the normal to the ab plane": 30}, "electron_density_of_states_mass_mₑ": 6.8, "effective_density_of_conduction_states_at_300_K_per_cm3": 4.5e+20, "conduction_bottom_at": "zone-boundary point k = (0.5, 0, 0.5)", "distance_to_the_next_conduction_band_eV": 0.02, "hole_mass_mₑ": 16, "hole_masses_by_direction_mₑ": {"at 27° from [1−1−1]": 12, "at 19° from [110]": 13, "at 16° from [101]": 41}, "hole_density_of_states_mass_mₑ": 11, "effective_density_of_valence_states_at_300_K_per_cm3": 9.6e+20, "valence_top_at": "near k = (0.24, 0.03, 0.05)", "distance_to_the_next_valence_band_eV": 0.0}, "ground_state": {"method": "r²SCAN+rVV10", "program": "dft", "energy_above_hull_meV_per_atom": 259, "magnetic_order": "none"}, "notes_on_the_results": {"on_the_method": {"known_error": "We have no test on crystals of molecules or on bands as narrow as its electrons' and holes', whose masses depend strongly on the functional, and whose real carriers often hop as small polarons."}}, "run_times": {"this_property": ["r²SCAN+rVV10 single point with band energies, 5 runs (76 atoms, 16 k-points): from 9 s (bands at 1 k-point) to 86 s (bands at 320 k-points) on 16 vCPUs (AMD EPYC), summing to 3.8 min.", "BoltzTraP2, band interpolation and Boltzmann transport (76 atoms, 8 bands, 270 irreducible k-points): 4 s on 4 vCPUs (Intel Xeon).", "Together these used 61 vCPU-minutes."]}}